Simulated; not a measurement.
{"formula": "C5H5Cl2CuNO", "space_group": "P2_1/c", "property": "electric field gradients and quadrupole couplings", "method": {"name": "r²SCAN+rVV10", "program": "dft", "known_error": "In our tests on 74 crystals, none a known magnet or with a U, 83 quadrupole couplings lay typically 10% from the measured ones, but small ones can be far off, and in four salts with nearly degenerate d orbitals Fe's Mössbauer splittings were mostly 1.6 to 3 times too large."}, "notes": ["The gradients are for atoms at rest. Vzz is the tensor's principal value of largest size. A coupling is the size of eQVzz/h, for the isotope's tabulated quadrupole moment Q (Stone, IAEA, INDC(NDS)-0833, 2021). A site's number counts its element's sites in the structure's order.", "The gradients are those of the magnetic state, whose order, uneven filling of the orbitals or slight distortion can give a site a gradient or an asymmetry that the structure's symmetry forbids. Where it makes a site's atoms differ, the largest is given. An NQR line leaves out the hyperfine field of that order, which would split it.", "Our tests had no ²H, and no ¹⁴N in a molecule. Where water or a CH₃, NH₃ or NH₄ group turns, a measured coupling is an average, and can be far smaller.", "The remaining notes are on the crystal's structure and ground state.", "Without a U, the gap in r²SCAN+rVV10 of a compound with moments on an open d shell can be several times too narrow.", "r²SCAN+rVV10 can choose the wrong magnetic order, or give one to a crystal that really has none."], "caution": "Some of these results are doubtful; see the notes after them.", "structure": {"cell": {"a": 5.843, "b": 13.492, "c": 9.562, "beta": 106.51}, "sites": [["N", "4e", 0.0755, 0.1808, 0.4633], ["H", "4e", 0.0836, 0.5899, 0.4818], ["H", "4e", 0.1534, 0.7339, 0.9245], ["H", "4e", 0.208, 0.0543, 0.8731], ["H", "4e", 0.2926, 0.13, 0.3427], ["H", "4e", 0.3989, 0.1979, 0.7843], ["Cu", "4e", 0.2758, 0.5211, 0.0907], ["C", "4e", 0.0085, 0.1484, 0.9788], ["C", "4e", 0.0348, 0.7554, 0.9879], ["C", "4e", 0.1675, 0.1296, 0.8979], ["C", "4e", 0.2232, 0.1958, 0.3805], ["C", "4e", 0.2751, 0.2087, 0.8485], ["O", "4e", 0.0323, 0.0873, 0.4967], ["Cl", "4e", 0.3701, 0.618, 0.2862], ["Cl", "4e", 0.3978, 0.5729, 0.8541]], "relaxed_in": "r²SCAN+rVV10", "starting_structure": "a measured one from the Crystallography Open Database"}, "values": {"sites": {"N": {"Vzz_1e21_V_per_m2": 6.37, "asymmetry": 0.44, "isotope": "14N", "quadrupole_coupling_size_MHz": 3.15, "highest_NQR_line_MHz": 2.71}, "H1": {"Vzz_1e21_V_per_m2": 2.88, "asymmetry": 0.06, "isotope": "2H", "quadrupole_coupling_size_MHz": 0.199, "highest_NQR_line_MHz": 0.152}, "H2": {"Vzz_1e21_V_per_m2": 2.75, "asymmetry": 0.07, "isotope": "2H", "quadrupole_coupling_size_MHz": 0.19, "highest_NQR_line_MHz": 0.146}, "H3": {"Vzz_1e21_V_per_m2": 2.74, "asymmetry": 0.05, "isotope": "2H", "quadrupole_coupling_size_MHz": 0.19, "highest_NQR_line_MHz": 0.145}, "H4": {"Vzz_1e21_V_per_m2": 2.75, "asymmetry": 0.06, "isotope": "2H", "quadrupole_coupling_size_MHz": 0.19, "highest_NQR_line_MHz": 0.146}, "H5": {"Vzz_1e21_V_per_m2": 2.76, "asymmetry": 0.04, "isotope": "2H", "quadrupole_coupling_size_MHz": 0.191, "highest_NQR_line_MHz": 0.145}, "Cu": {"Vzz_1e21_V_per_m2": -12.8, "asymmetry": 0.88, "Vzz_axis": "at 90° to its shortest bond (to O)", "isotope": "63Cu", "quadrupole_coupling_size_MHz": 67.9, "highest_NQR_line_MHz": 38.1}, "C1": {"Vzz_1e21_V_per_m2": 3.09, "asymmetry": 0.21}, "C2": {"Vzz_1e21_V_per_m2": -3.37, "asymmetry": 0.32}, "C3": {"Vzz_1e21_V_per_m2": 4.12, "asymmetry": 0.08}, "C4": {"Vzz_1e21_V_per_m2": -3.55, "asymmetry": 0.44}, "C5": {"Vzz_1e21_V_per_m2": 3.21, "asymmetry": 0.27}, "O": {"Vzz_1e21_V_per_m2": 24.8, "asymmetry": 0.65, "isotope": "17O", "quadrupole_coupling_size_MHz": 15.3, "highest_NQR_line_MHz": 4.3}, "Cl1": {"Vzz_1e21_V_per_m2": 14.7, "asymmetry": 0.22, "isotope": "35Cl", "quadrupole_coupling_size_MHz": 29.1, "highest_NQR_line_MHz": 14.7}, "Cl2": {"Vzz_1e21_V_per_m2": 12.1, "asymmetry": 0.48, "isotope": "35Cl", "quadrupole_coupling_size_MHz": 24.0, "highest_NQR_line_MHz": 12.4}}}, "ground_state": {"method": "r²SCAN+rVV10", "program": "dft", "energy_above_hull_meV_per_atom": 332, "magnetic_order": "antiferromagnetic"}, "notes_on_the_results": {"notes": ["By Löwdin's projections, Cu's d orbitals hold 9.38 electrons, and dxy + dx²−y² − (dxz + dyz)/2 − dz² is −0.51, with z along the axis of Vzz. These counts move charge from anions to cations, so they compare only between sites with like neighbours, and to about 0.03 electron. A positive imbalance makes Vzz more positive, but uneven p orbitals, which aren't counted, often outweigh it.", "Where the asymmetry is near 1, Vzz's sign and axis say little."]}, "run_times": {"this_property": ["r²SCAN+rVV10 single point with electric field gradients (120 atoms, 32 k-points, spin-polarised): 3.5 min on 16 vCPUs (AMD EPYC).", "r²SCAN+rVV10 single point (120 atoms, 32 k-points, spin-polarised): 4.8 min on 16 vCPUs (AMD EPYC).", "Together these used 2.2 vCPU-hours."]}}